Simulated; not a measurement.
{"formula": "TaNi3Se4", "space_group": "P-43m", "property": "optical response and colour of a metal", "method": {"name": "r²SCAN", "program": "dft", "known_error": "In our tests on 21 metals, its reflectance near 633 nm missed the measured one by 4 percentage points in the median, but by 19 to 28 in copper, TiN and AuAl₂, and in an earlier test by 38 in VN."}, "notes": ["The spectrum is that of independent particles, without local fields or spin–orbit coupling. The free electrons' damping isn't calculated, but taken as 0.1 eV. The transitions between bands are smeared by 0.1 eV, and their lifetimes, which would smooth peaks and dips, are left out.", "A reflectance is a flat surface's at normal incidence, and the colour is that of its mirror reflection in daylight. They and ε are means over polarisations. The film is free-standing and has that mean ε, and the sunlight is AM1.5G. The sphere is far smaller than the wavelength, and a value for a range is a mean over photon energy. The dip is the lowest clear local minimum from 390 to 750 nm, and its place is only rough.", "These are the figures of the magnetic order that is given, and can change much with that order. The plasma energy and colour can be far off if the moments are false.", "The lowest plasmon is taken as the first energy at which ε₁ rises through zero with an ε₂ under 2, or under 5 if that zero is sharp. The strongest peak of energy loss can lie far higher. Over 8 eV ε₁ often grazes zero, so the plasmon can be many eV wide, and another zero could have counted. Its energy hasn't been tested against measurement.", "The remaining notes are on the crystal's structure and ground state.", "Without a U, r²SCAN can turn an insulating sulfide or selenide with moments into a metal, as r²SCAN did GaV₄S₈ in our tests, though most such metals had no gap in HSE06 either.", "r²SCAN can give a metal moments that are too large, or that the real one lacks, and can choose the wrong order."], "structure": {"cell": {"a": 5.518}, "sites": [["Ni", "3c", 0, 0.5, 0.5], ["Ta", "1b", 0.5, 0.5, 0.5], ["Se", "4e", 0.2444, 0.2444, 0.2444]], "relaxed_in": "r²SCAN", "starting_structure": "a calculated one from the Alexandria database"}, "values": {"unscreened_plasma_energy_of_free_electrons_eV": 1.29, "lowest_plasmon_eV": 19.21, "interband_onset_eV": null, "reflectance_percent": {"450 nm": 34, "550 nm": 25, "633 nm": 19, "650 nm": 18}, "permittivity_at_633_nm": {"ε1": 5.4, "ε2": 2.5}, "dip_in_reflectance": {"wavelength_nm": 660, "reflectance_percent": 18}, "interband_ε2": {"0.5 eV": 21, "0.75 eV": 17, "1 eV": 12, "1.25 eV": 6.0, "1.5 eV": 5.1, "2 eV": 2.4, "3 eV": 7.9, "5 eV": 2.0}, "colour_CIELAB": {"L*": 56, "a*": -5, "b*": -13, "C*": 14}, "sunlight_absorbed_by_an_opaque_piece_percent": 69, "daylight_through_a_10_nm_film_percent": 68, "absorption_of_a_small_sphere_in_water_um2_per_um3": {"400 to 700 nm": 7.8, "700 to 1350 nm": 11}, "mean_interband_ε2_from_800_to_2500_nm": 12}, "ground_state": {"method": "r²SCAN", "program": "dft", "energy_above_hull_meV_per_atom": 61, "magnetic_order": "ferromagnetic"}, "notes_on_the_results": {"notes": ["The mean ε₁ first rises through zero at 0.34 eV, but with an ε₂ of 20 that is too damped to count as a plasmon. The lowest zero that is sharp, or has little loss, is the plasmon at 19.21 eV.", "Up to 8 eV, the mean ε₂ of the transitions between bands has local peaks of 12 at 3.5 eV and 9.1 at 6.2 eV. It is already over 1 at 0.3 eV, the lowest energy that is looked at, so no onset is given. A clear window, in which it stays under 1 just above the plasmon, is looked for only where the plasmon lies under 5 eV.", "Between 0.5 and 5 eV, a small sphere of it in water absorbs with its most prominent peak at 4.58 eV, where its cross-section for each volume is 66 μm² per μm³ and ε is 0.17 + 4.3i. The sphere's plasmon needs ε₁ near −3.5 and a small ε₂."]}, "run_times": {"this_property": ["r²SCAN single point with independent-particle optics (8 atoms, 256 k-points, 136 bands, k·p interpolation between the k-points, spin-polarised): 76 s on 4 vCPUs (AMD EPYC)."]}}